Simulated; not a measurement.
{"fragment": "CH3CHO", "formula": "C2H4O", "face": "Cu(111)", "about": "Part of a network of reactions for the thermal atomic layer deposition of Cu on itself. The slab was cut from the crystal at rev-vdW-DF2's lattice (a = 3.608 Å), and is 6.2 Å thick, with its lowest 50% of atoms held. In rev-vdW-DF2's tests of this slab with Cl, CO and an adatom, a finer k-mesh than the energies' moved an energy of adsorption by up to 0.02 eV (1.4%), a wider cell (where the site was the same) by 0.03 eV (2.2%), and more held layers by 0.04 eV (3.0%), where the percentages are of those energies' mean size.", "method": "Plane-wave PAW DFT. rev-vdW-DF2 made the structures and vibrations, from starts that learned potentials proposed, and r²SCAN+rVV10, optB88-vdW and RPBE are single points on those structures. optB88-vdW is close kin to rev-vdW-DF2, so their agreement shows little, and RPBE has no dispersion, so it binds large fragments too weakly. A star marks what is adsorbed. Each fragment is alone in its cell on a clean face, where a film that grows is crowded and rough. Energies are electronic, with no zero-point energy unless they say so. The slab is Cu64, with its lowest 32 atoms held, in a cell of 0.90 nm² by 25 Å, with a dipole correction. Its k-mesh is 2×2 shifted for structures and 4×4 shifted for energies, which are extrapolated from a Gaussian smearing of 0.2 eV. Each energy had a search for lower electronic states. rev-vdW-DF2's also tested for a magnet, and the other methods have spin only where it found one. Free molecules and solids were relaxed in rev-vdW-DF2 too, in cells and meshes of their own, and each method has one cutoff for them and the slab. Atoms count as bonded within 1.22 times the sum of their covalent radii plus 0.1 Å, and hollows of different stacking aren't told apart. Wavenumbers are with the slab held still, so by the reduced mass the stretch of a bond to one of its atoms is too low, by up to about half where that atom is much the lighter.", "search": "The learned potential PET-MAD relaxed 112 starts, which were made by docking it at random sites. It then tried 64 changes to the lowest. Another learned potential relaxed 144 more starts. DFT relaxed 5 of the proposed structures.", "known_errors": ["Against 9 binding energies of H, O and small molecules on Ru, Rh and Ir, derived from measurements, the mean absolute error was 0.33 eV (29% of the mean size) in rev-vdW-DF2, 0.49 (43%) in r²SCAN+rVV10, 0.33 (29%) in optB88-vdW and 0.29 (25%) in RPBE. In rev-vdW-DF2, all of them were too strong. RPBE's error is mostly that of NH₃ and two alkanes, which it binds too weakly or not at all. In rev-vdW-DF2, 7 differences between them of over 0.2 eV (0.61 on average) were 25% off, and 100% had the right sign. So rev-vdW-DF2 missed our pass mark (0.2 eV and 25%, with differences under 50% off and 85% right in sign). Trends between faces are barely tested. No measured case had a halogen, a precursor or a large ligand, or was on Mo or a compound.", "A random 75 early fragments were searched again, about three times as hard and from another seed. In rev-vdW-DF2 that found a state over 0.1 eV lower (3% of a mean formation energy) in 6 of them, by at most 0.8 eV. The larger ones among them had had about 50 to 65 starts on PET-MAD, where later ones have 112."], "adsorption_energy_eV": {"reaction": "CH3CHO(g) → CH3CHO*", "rev-vdW-DF2": -0.36, "r²SCAN+rVV10": -0.53, "optB88-vdW": -0.41, "RPBE": 0.14, "range": "0.67 eV, 186% of their mean size (0.17 eV without RPBE)", "signs": "differ, but only by RPBE's"}, "formation_energy_eV": {"reaction": "2 CH4(g) + H2O(g) → CH3CHO* + 3 H2(g)", "rev-vdW-DF2": 2.19, "r²SCAN+rVV10": 2.34, "optB88-vdW": 2.08, "RPBE": 2.84, "range": "0.76 eV, 32% of their mean size (0.26 eV without RPBE)", "signs": "agree"}, "desorption": {"about": "Whole, by detailed balance with an ideal gas, assuming that every collision sticks with no barrier, on 15 sites a nm². It may react sooner. The adsorbate's atoms vibrate harmonically on a rigid slab, with imaginary modes and those under 50 cm⁻¹ raised to that, which understates the entropy of what is loosely bound.", "°C": [200, 300, 400], "rev-vdW-DF2_zero_point_change_on_adsorbing_eV": 0.03, "free_energy_of_adsorption_at_10_Pa_eV": {"rev-vdW-DF2": [0.79, 1.01, 1.23], "r²SCAN+rVV10": [0.62, 0.84, 1.06], "optB88-vdW": [0.74, 0.96, 1.18]}, "log10_rate_constant_per_s": {"rev-vdW-DF2": [12.5, 13.0, 13.2], "r²SCAN+rVV10": [10.7, 11.5, 12.0], "optB88-vdW": [12.0, 12.5, 12.9], "range": [1.8, 1.5, 1.2]}, "unbound_at_this_structure_or_too_weakly_bound_for_a_rate_in": ["RPBE"]}, "in_rev-vdW-DF2": {"bonded": "O to 1 Cu", "bonds_to_the_slab_Å": {"O7–Cu(s)": [2.18]}, "own_bonds_Å": {"C1–H2": 1.1, "C1–H3": 1.1, "C1–H4": 1.1, "C1–C5": 1.49, "C5–H6": 1.12, "C5–O7": 1.23}, "bader_charge_e": 0.0, "bader_charges_e": {"C1": -0.0, "H2": 0.04, "H3": 0.04, "H4": 0.04, "C5": 0.94, "H6": 0.04, "O7": -1.11}, "work_function_eV": {"clean": 5.02, "with_it": 3.73}, "d_band_centre_of_the_bonded_atoms_when_clean_eV": -2.44, "largest_move_of_a_slab_atom_Å": 0.11, "wavenumbers_cm-1": "21 47 63 98 111 128 162 518 760 889 1086 1111 1327 1369 1405 1411 1669 2810 2939 2989 3062", "structure_Å": "C1 0.00 0.00 4.50; H2 -0.07 1.04 4.85; H3 0.91 -0.48 4.90; H4 -0.85 -0.60 4.87; C5 0.03 -0.07 3.01; H6 0.10 -1.09 2.55; O7 -0.03 0.91 2.29; Cu(s) -0.02 0.88 0.11"}, "run_times": ["a search for a fragment's poses with the learned potential PET-MAD (71 atoms): 904 s on 16 vCPUs (Intel Xeon).", "relaxations with a learned potential, and not DFT (71 atoms): 27 s on one shared H100.", "rev-vdW-DF2 relaxation of a slab, 6 runs (64 to 71 atoms): 33 to 616 s each on 16 vCPUs (AMD EPYC, Intel Xeon).", "rev-vdW-DF2 single point on a slab, with a search for lower electronic states, 3 runs (64 to 71 atoms): 22 to 969 s each on 16 vCPUs (AMD EPYC, Intel Xeon).", "r²SCAN+rVV10 single point on a slab, with a search for lower electronic states, 2 runs (64 to 71 atoms): 210 to 341 s each on 16 vCPUs (AMD EPYC).", "optB88-vdW single point on a slab, with a search for lower electronic states, 2 runs (64 to 71 atoms): 73 to 148 s each on 16 vCPUs (Intel Xeon).", "RPBE single point on a slab, with a search for lower electronic states, 2 runs (64 to 71 atoms): 50 to 76 s each on 16 vCPUs (AMD EPYC, Intel Xeon).", "rev-vdW-DF2 force constants of an adsorbate by finite differences in the DFT code, 2 runs (71 atoms): 335 to 410 s each on 16 vCPUs (AMD EPYC, Intel Xeon)."]}